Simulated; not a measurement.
{"defect": "interstitial H", "place": "6.4 Å into the amorphous SiO₂ from interface 1, orthorhombic Hf₀.₅Zr₀.₅O₂(100) under amorphous SiO₂", "stack": "orthorhombic Hf₀.₅Zr₀.₅O₂(100) on amorphous SiO₂", "series": ["interstitial H in a stack of orthorhombic Hf₀.₅Zr₀.₅O₂(100) on amorphous SiO₂, by its depth at interface 1, orthorhombic Hf₀.₅Zr₀.₅O₂(100) under amorphous SiO₂", "interstitial H beside site 149 in a stack of orthorhombic Hf₀.₅Zr₀.₅O₂(100) on amorphous SiO₂, and in stacks of the same bonding, by the share of Zr among Hf and Zr"], "model": "The clean cell has 261 atoms and is 11.3 × 11.3 Å in the plane. It repeats 13 Å of orthorhombic Hf₀.₅Zr₀.₅O₂ and 13 Å of amorphous SiO₂, with no vacuum. The periodic stack has 13 Å of orthorhombic Hf₀.₅Zr₀.₅O₂(100), at its own lattice, and 13 Å of amorphous SiO₂, with two abrupt interfaces and no hydrogen. The crystal's longest axis is normal to the interfaces, so it is polarised along them, and not across them. The glass was melted and quenched between the crystal's faces, with springs to keep the crystal whole, on the learned potential NEP89, and then annealed on the learned potential PET-MAD, while a restraint kept the layers from polarising along the normal. This one was chosen from 8 that r²SCAN relaxed, by their energies, gaps, built-in fields and odd coordinations. It was made with Hf, of which Zr then replaced half, in an ordered pattern. r²SCAN aged it by keeping whichever of 252 local disturbances lowered it, and relaxed its atoms and its period. It is one model of many possible local structures.", "method": "Plane-wave PAW DFT in our DFT code, with waves that fade out about a cutoff of 510 eV and end at 561, the one k-point (¼, ¼, ¼) and 0.01 eV of Gaussian smearing. The meta-GGA r²SCAN and the screened hybrid HSE06 each relaxed all the atoms, at a fixed lattice. The learned potential PET-MAD, which knows no charge, relaxed 70 starts near this site and proposed 28 forms. Rough neutral single points, and then the relaxed states' orbitals, suggested which charges could be stable with the Fermi level between about -0.4 and 7.1 eV on HSE06's scale below. No charge past ±4 was tried, nor past ±2 in a cell that differs from the clean one only by an O atom or an added H. r²SCAN relaxed the likeliest forms, and some that were built by rule, with the charge +1, 0 or −1. In each charge that it held, it also relaxed any new form among the lowest two that another learned potential found from those forms and 32 or more distortions. That search had two rounds, whose starts and forms are counted together, repeats included. The second had more and other distortions, and handed up to twice as many forms to r²SCAN. HSE06 relaxed the lowest of them and further starts, with the charge +1, 0 or −1. Each charge's lowest state was then solved again, in every functional, with a free spin and a search for lower electronic states. A charge counts only if it stays at the defect. Its periodic images are removed by this study's own solution of Komsa and Pasquarello's model, with a Gaussian charge and a fitted dipole between layers of calculated permittivity, lined up at the far atoms. As a check, HSE06 relaxed each state again in a cell of twice the area, without that search. A layer's band edges are calculated apart, in the same functional on a k-mesh, and lined up by the potential at its inner atoms. They are the bulk material's, and lack a thin layer's confinement, though a monolayer's are those of the lone sheet. A crystal's have r²SCAN's shift from spin–orbit coupling, which nothing else has, and a glass's lie in the tails of its bands. No energy has vibrations or temperature.", "known_errors": "Against 10 measured levels of dangling bonds at Si and SiC under SiO₂, HSE06 was 0.58 eV off on average (28% of the gap). That failed our check, as it did no better between like cases than predicting no change. On Si its +1/0 levels were on average 0.31 eV too low (28%), and its 0/−1 levels 0.13 eV too high (12%). On SiC those of a C adatom over a second-layer C, which may not be the measured centre, were 2.01 eV too high (62%). Against 46 measured levels of main-group defects in bulk crystals, placed in the middle of such stacks' channels, HSE06 gave a value for 43, and was 0.13 eV off on average (7% of the gap). That missed our marks, but beat predicting no change between like cases. Against 24 measured levels of transition metals placed likewise, HSE06 was 0.18 eV off on average (13% of the gap). That passed our check. Against 9 measured levels in insulators, which are less surely assigned, HSE06 gave a value for 7, and was 0.54 eV off on average (8% of the insulator's calculated gap), mostly too low. That missed our marks, but beat predicting no change between like cases. Against 36 measured valence offsets at insulators, HSE06 was 0.73 eV off on average (36% of their size), mostly too low. That missed our marks, but beat predicting no change between like cases. HSE06's isotropic hyperfine couplings were a median of 22% from 9 measured ones. That missed our marks, but beat predicting no change between like cases. A 4×4 k-mesh moved r²SCAN's formation energies of seven defects by up to 0.03 eV (about 1%) in a stack on Si that is 12 Å wide, and a Si vacancy's by 0.18 eV (about 5%) in one of 11 Å. The search for forms had one round unless the method says two, and it can miss a lower one, above all in a glass. After one round, a harder search put some charge over 0.1 eV lower in r²SCAN in 18 of 70 random defects, by 0.55 eV on average (19% of those formation energies) and up to 1.3. After two, a third round did so in 8 of 50 others, by 0.47 eV on average (23% of those formation energies) and up to 1.0. A state with fewer than two unpaired electrons had our DFT code's light search for lower electronic states, and its standard one lowered none of 180 such states. In 139 defects, VASP's r²SCAN levels on the same structures differed by 0.02 eV on average (0.8% of the first layer's HSE06 gap).", "notes": ["In HSE06's charge 0 the H is no atom or hydride, but still a proton on an anion, and each electron beyond charge +1 lies on the stack's own atoms beside it.", "The defect may have further levels in its own layer's wider gap, since a charge whose orbital lies in the bands of orthorhombic Hf₀.₅Zr₀.₅O₂ can't be kept on it here.", "In charge −1 it lies 4.8 Å into the amorphous SiO₂ from interface 2, orthorhombic Hf₀.₅Zr₀.₅O₂(100) over amorphous SiO₂."], "conventions": "Edges, levels and orbitals count from each functional's own valence edge of orthorhombic Hf₀.₅Zr₀.₅O₂, where that layer comes nearest to the defect. A formation energy has the Fermi level there, and exchanges atoms with H₂ molecules. Atoms keep their numbers in the clean stack. The near atoms' places count from the defect's centre, with z across the layers. Each is at its periodic image nearest that, so a bond may cross the cell's edge. An IAO charge is an atom's charge in our DFT code's intrinsic atomic orbitals. A distortion includes any shift of whole layers against each other, which so small a cell can exaggerate.", "band_edges_eV": {"HSE06": {"orthorhombic Hf₀.₅Zr₀.₅O₂": {"valence": 0.0, "conduction": 5.57}, "amorphous SiO₂": {"valence": -0.42, "conduction": 7.06}}, "HISS": {"orthorhombic Hf₀.₅Zr₀.₅O₂": {"valence": 0.0, "conduction": 6.44}, "amorphous SiO₂": {"valence": -0.44, "conduction": 8.1}}, "TASK": {"orthorhombic Hf₀.₅Zr₀.₅O₂": {"valence": 0.0, "conduction": 5.2}, "amorphous SiO₂": {"valence": -0.4, "conduction": 8.1}}, "r²SCAN": {"orthorhombic Hf₀.₅Zr₀.₅O₂": {"valence": 0.0, "conduction": 4.45}, "amorphous SiO₂": {"valence": -0.31, "conduction": 6.05}}, "G₀W₀ from HSE06, in the bulk crystal, on HSE06's scale, with no like correction to the defect's levels": {"known_error": "G₀W₀'s edges aren't shown to be better than the hybrids'. It has no vertex terms or vibrations, its gap of Si is 1.41 eV, or 26% over the 1.12 measured at room temperature, and a start from r²SCAN made seven crystals' gaps 6 to 15% narrower.", "orthorhombic Hf₀.₅Zr₀.₅O₂": {"valence": -0.77, "conduction": 5.62}}}, "lowest held charges as the Fermi level rises through the gap of orthorhombic Hf₀.₅Zr₀.₅O₂": {"HSE06": ["+1", "−1"], "HISS": ["+1", "−1"], "TASK": ["+1", "−1"], "r²SCAN": ["+1", "−1"]}, "charge_transition_levels": [{"charges": "+1/0", "eV": {"HSE06": 4.76, "HISS": 5.52, "TASK": 3.84, "r²SCAN": 3.86}, "against orthorhombic Hf₀.₅Zr₀.₅O₂": {"in the gap": ["HSE06", "HISS", "TASK", "r²SCAN"]}, "in_HSE06": {"both_charges_can_be_the_lowest": false, "note": "The two charges differ in their bonds, so the distortion and any relaxation energy include that rebonding, which may have a barrier.", "from the edges of orthorhombic Hf₀.₅Zr₀.₅O₂, eV": {"over_valence": 4.76, "under_conduction": 0.81}, "from the edges of amorphous SiO₂, eV": {"over_valence": 5.18, "under_conduction": 2.29}, "at the fixed atoms of charge 0": {"vertical_level_eV": 1.08, "relaxation_energy_eV": 3.68}, "eV in a cell of twice the area": 4.74}}, {"charges": "+1/−1", "eV": {"HSE06": 4.28, "HISS": 5.04, "TASK": 3.62, "r²SCAN": 3.45}, "against orthorhombic Hf₀.₅Zr₀.₅O₂": {"in the gap": ["HSE06", "HISS", "TASK", "r²SCAN"]}, "in_HSE06": {"both_charges_can_be_the_lowest": true, "note": "The two charges differ in their bonds, so the distortion and any relaxation energy include that rebonding, which may have a barrier.", "from the edges of orthorhombic Hf₀.₅Zr₀.₅O₂, eV": {"over_valence": 4.28, "under_conduction": 1.28}, "from the edges of amorphous SiO₂, eV": {"over_valence": 4.7, "under_conduction": 2.77}, "eV in a cell of twice the area": 4.31}}, {"charges": "0/−1", "eV": {"HSE06": 3.8, "HISS": 4.56, "TASK": 3.39, "r²SCAN": 3.03}, "against orthorhombic Hf₀.₅Zr₀.₅O₂": {"in the gap": ["HSE06", "HISS", "TASK", "r²SCAN"]}, "in_HSE06": {"both_charges_can_be_the_lowest": false, "mass_weighted_distortion_angstrom_root_u": 11.5, "note": "The two charges differ in their bonds, so the distortion and any relaxation energy include that rebonding, which may have a barrier.", "from the edges of orthorhombic Hf₀.₅Zr₀.₅O₂, eV": {"over_valence": 3.8, "under_conduction": 1.76}, "from the edges of amorphous SiO₂, eV": {"over_valence": 4.22, "under_conduction": 3.25}, "at the fixed atoms of charge −1": {"vertical_level_eV": 0.85, "relaxation_energy_eV": 2.95}, "eV in a cell of twice the area": 3.88}}], "U = E(q+1) + E(q−1) − 2E(q), in eV, by q": {"0": {"HSE06": -0.96, "HISS": -0.95, "TASK": -0.45, "r²SCAN": -0.83}}, "charge_states": [{"charge": "+1", "formation_energy_eV": {"HSE06": -2.47, "HISS": -3.13, "r²SCAN": -1.66}, "in_HSE06": {"net_spin_moment_mu_B": 0, "atoms": [{"atom": "H262", "bonds_angstrom": {"O149": 0.974}, "iao_charge": 0.45}], "new_bonds_angstrom": {"O149–H262": 0.97}, "largest_move_of_a_host_atom_angstrom": {"within 5 Å": 0.14, "beyond": 0.05}, "included_correction_for_periodic_images_eV": 0.17, "near_atoms_angstrom": {"O149": [-0.36, -0.26, -0.63], "H262": [-0.81, 0.31, 0.02], "Si185": [1.11, 0.51, -1.31], "O224": [1.85, 0.99, -0.01], "Si182": [-1.45, -1.29, -1.55], "O209": [1.76, -0.77, -2.01], "O226": [-1.42, 2.13, -1.25], "O194": [0.73, 1.64, -2.36], "O217": [-2.58, 1.6, 0.99], "O148": [-2.0, -2.46, -0.65], "O211": [-2.58, -0.3, -2.02], "O210": [-0.53, -1.77, -2.73], "Si156": [2.43, 2.08, 1.03], "O146": [1.44, 2.14, 2.31], "Si181": [-0.69, 2.4, -2.67], "Si155": [-2.75, 2.42, -0.39], "Si162": [1.03, -1.62, -3.18]}}, "change of HSE06's formation energy in a cell of twice the area, eV": -0.01, "higher_forms_without_the_electronic_search": {"r²SCAN": [{"eV_higher": 0.16, "net_spin_moment_mu_B": 0, "new_bonds_angstrom": {"O217–H262": 0.98}}, {"eV_higher": 0.45, "net_spin_moment_mu_B": 0, "new_bonds_angstrom": {"O228–H262": 0.97}}, {"eV_higher": 0.68, "net_spin_moment_mu_B": 0, "new_bonds_angstrom": {"O221–H262": 0.99}}]}}, {"charge": "0", "formation_energy_eV": {"HSE06": 2.29, "HISS": 2.39, "r²SCAN": 2.2}, "in_HSE06": {"net_spin_moment_mu_B": 1, "atoms": [{"atom": "H262", "bonds_angstrom": {"O149": 0.961}, "iao_charge": 0.41}, {"atom": "Si185", "bonds_angstrom": {"O209": 1.624, "O194": 1.626, "O224": 1.653}, "bond_angles_degrees": [103.7, 110.1, 110.3], "iao_charge": 1.39, "iao_charge_in_the_clean_stack": 1.84}, {"atom": "O149", "bonds_angstrom": {"H262": 0.961, "Si182": 1.607}, "bond_angles_degrees": [126.0], "iao_charge": -0.85, "iao_charge_in_the_clean_stack": -0.92}], "new_bonds_angstrom": {"O149–H262": 0.96}, "broken_bonds_angstrom": {"O149–Si185": 3.62}, "largest_move_of_a_host_atom_angstrom": {"within 5 Å": 1.28, "beyond": 0.22}, "hirshfeld_spins": {"Si185": 0.68}, "hyperfine_couplings_MHz": [{"atom": "Si185", "isotope": "Si-29", "isotropic": -1237.2, "principal_values": [-1358.4, -1176.9, -1176.4]}, {"atom": "O194", "isotope": "O-17", "isotropic": -97.5, "principal_values": [-112.2, -90.7, -89.6]}, {"atom": "O209", "isotope": "O-17", "isotropic": -79.6, "principal_values": [-97.2, -71.4, -70.4]}, {"atom": "O224", "isotope": "O-17", "isotropic": -50.6, "principal_values": [-78.8, -37.0, -35.9]}], "localised_orbitals": [{"eV": 2.25, "spin": "up", "filling": 1.0, "share_on_the_near_atoms": 0.91, "largest_shares": {"Si185": 0.62, "O224": 0.1}}], "included_correction_for_periodic_images_eV": 0.0, "near_atoms_angstrom": {"H262": [0.0, 0.0, 0.0], "O149": [-0.59, -0.76, 0.02], "O224": [1.66, 1.1, -0.13], "Si182": [-1.35, -1.39, -1.25], "O226": [-1.23, 2.01, -1.24], "Si185": [2.02, 1.03, -1.74], "O209": [1.9, -0.55, -2.09], "O210": [-0.42, -1.72, -2.51], "O211": [-2.48, -0.46, -1.89], "O217": [-2.59, 1.65, 1.03], "Si156": [2.32, 2.06, 0.99], "O194": [0.94, 1.88, -2.6], "O146": [1.38, 2.16, 2.3], "O148": [-2.01, -2.75, -0.69], "Si155": [-2.6, 2.32, -0.43], "Si162": [1.05, -1.5, -3.08], "Si181": [-0.59, 2.41, -2.67]}}, "change of HSE06's formation energy in a cell of twice the area, eV": -0.03, "higher_forms_without_the_electronic_search": {"r²SCAN": [{"eV_higher": 0.07, "net_spin_moment_mu_B": 1}, {"eV_higher": 0.35, "net_spin_moment_mu_B": 1}, {"eV_higher": 0.62, "net_spin_moment_mu_B": 1, "new_bonds_angstrom": {"O149–H262": 0.97}, "broken_bonds_angstrom": {"O149–Si185": 3.1}}]}}, {"charge": "−1", "formation_energy_eV": {"HSE06": 6.1, "HISS": 6.95, "r²SCAN": 5.23}, "in_HSE06": {"net_spin_moment_mu_B": 0, "atoms": [{"atom": "H262", "bonds_angstrom": {"Si184": 1.491}, "iao_charge": -0.23}], "new_bonds_angstrom": {"Si184–H262": 1.49}, "largest_move_of_a_host_atom_angstrom": {"within 5 Å": 0.82, "beyond": 0.21}, "localised_orbitals": [{"eV": 1.97, "spin": "both", "filling": 1.0, "share_on_the_near_atoms": 0.97, "largest_shares": {"H262": 0.4, "O140": 0.24, "O221": 0.22}}], "included_correction_for_periodic_images_eV": 0.14, "near_atoms_angstrom": {"O149": [-0.22, -0.37, -0.56], "Si185": [1.05, 0.38, -1.24], "O224": [1.97, 0.97, -0.08], "Si182": [-1.28, -1.39, -1.27], "H262": [-1.8, -1.08, 1.72], "O226": [-1.44, 2.09, -1.21], "O209": [1.81, -0.77, -2.09], "O194": [0.7, 1.55, -2.33], "O211": [-2.5, -0.52, -1.84], "O148": [-1.82, -2.6, -0.38], "O217": [-2.57, 1.62, 1.16], "O210": [-0.52, -1.94, -2.6], "Si156": [2.46, 2.06, 0.99], "O146": [1.45, 2.18, 2.25], "Si181": [-0.7, 2.3, -2.61], "Si155": [-2.74, 2.28, -0.29], "Si162": [0.98, -1.68, -3.13], "Si184": [-2.63, -1.66, 2.82]}}, "change of HSE06's formation energy in a cell of twice the area, eV": 0.05, "higher_forms_without_the_electronic_search": {"r²SCAN": [{"eV_higher": 0.18, "net_spin_moment_mu_B": 0, "new_bonds_angstrom": {"Si152–H262": 1.5}}, {"eV_higher": 0.31, "net_spin_moment_mu_B": 0, "new_bonds_angstrom": {"Si182–H262": 1.51}}, {"eV_higher": 0.7, "net_spin_moment_mu_B": 0, "new_bonds_angstrom": {"Si185–H262": 1.51}}, {"eV_higher": 1.2, "net_spin_moment_mu_B": 0, "new_bonds_angstrom": {"O149–H262": 0.98}, "broken_bonds_angstrom": {"O149–Si185": 3.76}}]}}], "agreement_of_the_functionals": {"formation_energies_of_one_sign": "3 of 3"}, "run_times": ["r²SCAN relaxation in our DFT code, 16 runs (261 to 262 atoms): 148 to 4,539 s each on 16 vCPUs (AMD EPYC, Intel Xeon).", "search of the defect's forms with the learned potential PET-MAD, 2 runs (262 atoms): 339 to 455 s each on 16 vCPUs (AMD EPYC, Intel Xeon).", "r²SCAN single point with a search for lower states in our DFT code (261 atoms): 239 s on 16 vCPUs (AMD EPYC).", "r²SCAN rough single points on the proposed forms in our DFT code, 7 runs (262 atoms): 137 to 445 s each on 16 vCPUs (AMD EPYC, AMD EPYC 9R45, Intel Xeon).", "relaxations with a learned potential, and not DFT, 6 runs (262 atoms): 10 to 21 s each on one shared H100.", "r²SCAN relaxation in our DFT code, 12 runs (261 to 262 atoms): 15 to 31 s each on one H100.", "r²SCAN single point with a search for lower states in our DFT code, 3 runs (262 atoms): 17 to 19 s each on one H100.", "HSE06 relaxation in our DFT code (261 atoms): 552 s on 16 vCPUs (AMD EPYC).", "HSE06 single point with a search for lower states in our DFT code (261 atoms): 51 s on one H200.", "HSE06 relaxation in our DFT code, 7 runs (262 to 523 atoms): 22 to 157 s each on one H100.", "HSE06 single point with a search for lower states in our DFT code, 6 runs (262 atoms): 49 to 201 s each on one H100.", "HISS single point with a search for lower states in our DFT code, 4 runs (261 to 262 atoms): 73 to 80 s each on one H100.", "TASK single point with a search for lower states in our DFT code, 4 runs (261 to 262 atoms): 261 to 925 s each on 16 vCPUs (AMD EPYC, AMD EPYC 9755, Intel Xeon).", "HSE06 relaxation in our DFT code (522 atoms): 51 s on one H200."]}